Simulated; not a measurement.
{"material": "amorphous Sc₀.₇Be₀.₃O₀.₈₂N₀.₃₅ on GaN", "family": "amorphous insulators on GaN and silicon carbide", "design": {"channel": "GaN", "host": "Sc", "guest": "Be", "share": 0.3, "nitrogen": 0.3}, "what": "one periodic stack of amorphous Sc₀.₇Be₀.₃O₀.₈₂N₀.₃₅ and GaN(0001), with two interfaces", "formula": "Be18Ga120Sc41H18N143O54", "method": "Quenched from the melt with the learned potential PET-MAD, and partly relaxed in r²SCAN with the channel's inner planes held. The barriers use this stack's line-up, HSE06 edges for the channel, and dielectric-dependent PBE0 edges for the vibrating glass. The channel is two mirrored halves, whose backs are capped with hydrogen and face each other across a gap.", "check_against_measurements": {"summary": "Barriers for holes were compared with 18 photoemission values from three groups, mostly of simple oxides on GaN. A change of insulator within one group's values was 0.63 eV off, against 1.03 eV for predicting no change, but among the metal oxides alone it was hardly better than predicting no change. Barriers for electrons failed the same check (1.6 eV off, no better than no change), and oxynitrides, the interface's own dipole and the other properties are unchecked.", "properties": {"barrier for holes": {"bar": "missed, with an error in a change of 0.63 eV, where 0.5 was allowed and predicting no change gives 1.03", "least_change_taken_as_resolved": "0.65 eV"}}, "failed": {"barrier for electrons": "an error in a change of 1.63 eV, against a bar of 0.50 and 1.60 for predicting no change"}}, "known_limit": "Against 12 measured cases on GaN and SiC, ten of this method's conduction edges were within about 0.8 eV, as often high as low. MgO's was about 3 eV too low, and that of an oxide of Al and Ti 1.5 eV too high. So a change in the barrier for electrons between insulators was no better than predicting none.", "caveats": ["By our own rule, a cell is partly crystallised if its cations' strongest Bragg peak is over half a perfect crystal's. Glassy ones have 0.15 to 0.4 of it, and some lie between.", "The hybrid's gaps of these glasses can miss those of real films by about 2 eV either way. Silica's is 9.9 eV against a measured 8.9 (Afanas'ev and Stesmans, 2000), and MgO's barriers on GaN are 2.3 eV for holes and 0.1 for electrons, against a measured 1.2 and 2.8 (Supardan and colleagues, 2019)."], "quench_ps": 13.8, "partly_crystallised": false, "strongest_bragg_peak_of_the_cations": 0.298, "barriers_ev": {"electrons": 1.509, "holes": -0.294}, "r2scan_gap_at_one_k_point_ev": 1.817, "largest_force_left_ev_angstrom": 0.076, "structure_from_learned_potential": {"lattice_angstrom": [[9.567, 5.524, 0.0], [-9.567, 5.524, 0.0], [0.0, 0.0, 46.117]], "sites_fractional": [["Ga", 0.001, 0.505, 0.6071], ["Ga", 0.1668, 0.8346, 0.6074], ["Ga", 0.0022, 0.9983, 0.6089], ["Ga", 0.1727, 0.3301, 0.6058], ["Ga", 0.3363, 0.6732, 0.6079], ["Ga", 0.3348, 0.1621, 0.6103], ["Ga", 0.5068, 0.5019, 0.6074], ["Ga", 0.6698, 0.8382, 0.6097], ["Ga", 0.4993, 0.0002, 0.6065], ["Ga", 0.667, 0.3387, 0.6123], ["Ga", 0.8362, 0.6681, 0.6111], ["Ga", 0.8384, 0.166, 0.6041], ["N", 0.1686, 0.6684, 0.5941], ["N", 0.3337, 0.9994, 0.5935], ["N", 0.1699, 0.1636, 0.5936], ["N", 0.3371, 0.5039, 0.5953], ["N", 0.5031, 0.8351, 0.594], ["N", 0.5003, 0.3312, 0.5952], ["N", 0.6708, 0.6712, 0.595], ["N", 0.8367, 0.9988, 0.593], ["N", 0.6698, 0.171, 0.5956], ["N", 0.8321, 0.4998, 0.595], ["N", 0.0002, 0.8324, 0.5943], ["N", 0.0062, 0.3378, 0.5946], ["Ga", 0.1671, 0.6673, 0.5517], ["Ga", 0.3329, 0.0003, 0.5517], ["Ga", 0.1671, 0.165, 0.5518], ["Ga", 0.3345, 0.501, 0.5521], ["Ga", 0.501, 0.8336, 0.5518], ["Ga", 0.5, 0.3322, 0.5527], ["Ga", 0.6681, 0.6679, 0.5526], ["Ga", 0.8337, 0.9985, 0.5514], ["Ga", 0.6665, 0.1682, 0.5523], ["Ga", 0.8321, 0.5, 0.5527], ["Ga", 0.9994, 0.8329, 0.5523], ["Ga", 0.0013, 0.3346, 0.5515], ["N", 0.0, 0.5, 0.5382], ["N", 0.1667, 0.8333, 0.5382], ["N", 0.0, 0.0, 0.5382], ["N", 0.1667, 0.3333, 0.5382], ["N", 0.3333, 0.6667, 0.5382], ["N", 0.3333, 0.1667, 0.5382], ["N", 0.5, 0.5, 0.5382], ["N", 0.6667, 0.8333, 0.5382], ["N", 0.5, 0.0, 0.5382], ["N", 0.6667, 0.3333, 0.5382], ["N", 0.8333, 0.6667, 0.5382], ["N", 0.8333, 0.1667, 0.5382], ["Ga", 0.0, 0.5, 0.4958], ["Ga", 0.1667, 0.8333, 0.4958], ["Ga", 0.0, 0.0, 0.4958], ["Ga", 0.1667, 0.3333, 0.4958], ["Ga", 0.3333, 0.6667, 0.4958], ["Ga", 0.3333, 0.1667, 0.4958], ["Ga", 0.5, 0.5, 0.4958], ["Ga", 0.6667, 0.8333, 0.4958], ["Ga", 0.5, 0.0, 0.4958], ["Ga", 0.6667, 0.3333, 0.4958], ["Ga", 0.8333, 0.6667, 0.4958], ["Ga", 0.8333, 0.1667, 0.4958], ["N", 0.1667, 0.6667, 0.4819], ["N", 0.3333, 1.0, 0.4819], ["N", 0.1667, 0.1667, 0.4819], ["N", 0.3333, 0.5, 0.4819], ["N", 0.5, 0.8333, 0.4819], ["N", 0.5, 0.3333, 0.4819], ["N", 0.6667, 0.6667, 0.4819], ["N", 0.8333, 1.0, 0.4819], ["N", 0.6667, 0.1667, 0.4819], ["N", 0.8333, 0.5, 0.4819], ["N", 0.0, 0.8333, 0.4819], ["N", 1.0, 0.3333, 0.4819], ["Ga", 0.1667, 0.6667, 0.4395], ["Ga", 0.3333, 1.0, 0.4395], ["Ga", 0.1667, 0.1667, 0.4395], ["Ga", 0.3333, 0.5, 0.4395], ["Ga", 0.5, 0.8333, 0.4395], ["Ga", 0.5, 0.3333, 0.4395], ["Ga", 0.6667, 0.6667, 0.4395], ["Ga", 0.8333, 1.0, 0.4395], ["Ga", 0.6667, 0.1667, 0.4395], ["Ga", 0.8333, 0.5, 0.4395], ["Ga", 0.0, 0.8333, 0.4395], ["Ga", 1.0, 0.3333, 0.4395], ["N", 0.0, 0.5, 0.4256], ["N", 0.1667, 0.8333, 0.4256], ["N", 0.0, 0.0, 0.4256], ["N", 0.1667, 0.3333, 0.4256], ["N", 0.3333, 0.6667, 0.4256], ["N", 0.3333, 0.1667, 0.4256], ["N", 0.5, 0.5, 0.4256], ["N", 0.6667, 0.8333, 0.4256], ["N", 0.5, 0.0, 0.4256], ["N", 0.6667, 0.3333, 0.4256], ["N", 0.8333, 0.6667, 0.4256], ["N", 0.8333, 0.1667, 0.4256], ["Ga", 0.0, 0.5, 0.3831], ["Ga", 0.1667, 0.8333, 0.3831], ["Ga", 0.0, 0.0, 0.3831], ["Ga", 0.1667, 0.3333, 0.3831], ["Ga", 0.3333, 0.6667, 0.3831], ["Ga", 0.3333, 0.1667, 0.3831], ["Ga", 0.5, 0.5, 0.3831], ["Ga", 0.6667, 0.8333, 0.3831], ["Ga", 0.5, 0.0, 0.3831], ["Ga", 0.6667, 0.3333, 0.3831], ["Ga", 0.8333, 0.6667, 0.3831], ["Ga", 0.8333, 0.1667, 0.3831], ["N", 0.1667, 0.6667, 0.3693], ["N", 0.3333, 1.0, 0.3693], ["N", 0.1667, 0.1667, 0.3693], ["N", 0.3333, 0.5, 0.3693], ["N", 0.5, 0.8333, 0.3693], ["N", 0.5, 0.3333, 0.3693], ["N", 0.6667, 0.6667, 0.3693], ["N", 0.8333, 1.0, 0.3693], ["N", 0.6667, 0.1667, 0.3693], ["N", 0.8333, 0.5, 0.3693], ["N", 0.0, 0.8333, 0.3693], ["N", 1.0, 0.3333, 0.3693], ["H", 0.3333, 1.0, 0.3471], ["H", 0.1667, 0.1667, 0.3471], ["H", 0.3333, 0.5, 0.3471], ["H", 0.5, 0.8333, 0.3471], ["H", 0.6667, 0.6667, 0.3471], ["H", 0.6667, 0.1667, 0.3471], ["H", 0.8333, 0.5, 0.3471], ["H", 0.0, 0.8333, 0.3471], ["H", 1.0, 0.3333, 0.3471], ["Ga", 0.0034, 0.4978, 0.9983], ["Ga", 0.161, 0.8277, 0.0007], ["Ga", 0.0004, 0.9992, 0.9965], ["Ga", 0.1627, 0.3276, 0.007], ["Ga", 0.3329, 0.6693, 0.9974], ["Ga", 0.3313, 0.1585, 0.9986], ["Ga", 0.5014, 0.4967, 0.007], ["Ga", 0.6659, 0.8318, 0.9969], ["Ga", 0.4963, 0.9945, 0.0019], ["Ga", 0.6764, 0.3325, 0.9981], ["Ga", 0.8352, 0.6653, 0.9985], ["Ga", 0.8324, 0.1625, 0.0035], ["N", 0.1675, 0.6635, 0.0137], ["N", 0.3282, 0.9952, 0.0145], ["N", 0.1698, 0.1647, 0.014], ["N", 0.3325, 0.499, 0.0123], ["N", 0.4994, 0.8277, 0.0137], ["N", 0.5011, 0.3278, 0.0123], ["N", 0.6665, 0.6653, 0.0136], ["N", 0.8326, 0.9935, 0.0139], ["N", 0.664, 0.1636, 0.0147], ["N", 0.8383, 0.4993, 0.0136], ["N", 0.997, 0.8336, 0.0138], ["N", 0.0007, 0.3333, 0.0156], ["Ga", 0.1665, 0.6662, 0.0559], ["Ga", 0.3322, 0.9988, 0.0565], ["Ga", 0.1664, 0.1637, 0.0567], ["Ga", 0.3332, 0.5019, 0.0573], ["Ga", 0.5006, 0.8325, 0.0559], ["Ga", 0.5004, 0.3302, 0.0564], ["Ga", 0.6695, 0.6695, 0.0565], ["Ga", 0.8336, 0.998, 0.0559], ["Ga", 0.666, 0.1665, 0.0567], ["Ga", 0.8344, 0.5003, 0.0557], ["Ga", 0.9995, 0.8336, 0.0558], ["Ga", 0.9987, 0.3342, 0.0577], ["N", 0.0, 0.5, 0.0702], ["N", 0.1667, 0.8333, 0.0702], ["N", 0.0, 0.0, 0.0702], ["N", 0.1667, 0.3333, 0.0702], ["N", 0.3333, 0.6667, 0.0702], ["N", 0.3333, 0.1667, 0.0702], ["N", 0.5, 0.5, 0.0702], ["N", 0.6667, 0.8333, 0.0702], ["N", 0.5, 0.0, 0.0702], ["N", 0.6667, 0.3333, 0.0702], ["N", 0.8333, 0.6667, 0.0702], ["N", 0.8333, 0.1667, 0.0702], ["Ga", 0.0, 0.5, 0.1126], ["Ga", 0.1667, 0.8333, 0.1126], ["Ga", 0.0, 0.0, 0.1126], ["Ga", 0.1667, 0.3333, 0.1126], ["Ga", 0.3333, 0.6667, 0.1126], ["Ga", 0.3333, 0.1667, 0.1126], ["Ga", 0.5, 0.5, 0.1126], ["Ga", 0.6667, 0.8333, 0.1126], ["Ga", 0.5, 0.0, 0.1126], ["Ga", 0.6667, 0.3333, 0.1126], ["Ga", 0.8333, 0.6667, 0.1126], ["Ga", 0.8333, 0.1667, 0.1126], ["N", 0.1667, 0.6667, 0.1265], ["N", 0.3333, 1.0, 0.1265], ["N", 0.1667, 0.1667, 0.1265], ["N", 0.3333, 0.5, 0.1265], ["N", 0.5, 0.8333, 0.1265], ["N", 0.5, 0.3333, 0.1265], ["N", 0.6667, 0.6667, 0.1265], ["N", 0.8333, 1.0, 0.1265], ["N", 0.6667, 0.1667, 0.1265], ["N", 0.8333, 0.5, 0.1265], ["N", 0.0, 0.8333, 0.1265], ["N", 1.0, 0.3333, 0.1265], ["Ga", 0.1667, 0.6667, 0.169], ["Ga", 0.3333, 1.0, 0.169], ["Ga", 0.1667, 0.1667, 0.169], ["Ga", 0.3333, 0.5, 0.169], ["Ga", 0.5, 0.8333, 0.169], ["Ga", 0.5, 0.3333, 0.169], ["Ga", 0.6667, 0.6667, 0.169], ["Ga", 0.8333, 1.0, 0.169], ["Ga", 0.6667, 0.1667, 0.169], ["Ga", 0.8333, 0.5, 0.169], ["Ga", 0.0, 0.8333, 0.169], ["Ga", 1.0, 0.3333, 0.169], ["N", 0.0, 0.5, 0.1828], ["N", 0.1667, 0.8333, 0.1828], ["N", 0.0, 0.0, 0.1828], ["N", 0.1667, 0.3333, 0.1828], ["N", 0.3333, 0.6667, 0.1828], ["N", 0.3333, 0.1667, 0.1828], ["N", 0.5, 0.5, 0.1828], ["N", 0.6667, 0.8333, 0.1828], ["N", 0.5, 0.0, 0.1828], ["N", 0.6667, 0.3333, 0.1828], ["N", 0.8333, 0.6667, 0.1828], ["N", 0.8333, 0.1667, 0.1828], ["Ga", 0.0, 0.5, 0.2253], ["Ga", 0.1667, 0.8333, 0.2253], ["Ga", 0.0, 0.0, 0.2253], ["Ga", 0.1667, 0.3333, 0.2253], ["Ga", 0.3333, 0.6667, 0.2253], ["Ga", 0.3333, 0.1667, 0.2253], ["Ga", 0.5, 0.5, 0.2253], ["Ga", 0.6667, 0.8333, 0.2253], ["Ga", 0.5, 0.0, 0.2253], ["Ga", 0.6667, 0.3333, 0.2253], ["Ga", 0.8333, 0.6667, 0.2253], ["Ga", 0.8333, 0.1667, 0.2253], ["N", 0.1667, 0.6667, 0.2391], ["N", 0.3333, 1.0, 0.2391], ["N", 0.1667, 0.1667, 0.2391], ["N", 0.3333, 0.5, 0.2391], ["N", 0.5, 0.8333, 0.2391], ["N", 0.5, 0.3333, 0.2391], ["N", 0.6667, 0.6667, 0.2391], ["N", 0.8333, 1.0, 0.2391], ["N", 0.6667, 0.1667, 0.2391], ["N", 0.8333, 0.5, 0.2391], ["N", 0.0, 0.8333, 0.2391], ["N", 1.0, 0.3333, 0.2391], ["H", 0.3333, 1.0, 0.2613], ["H", 0.1667, 0.1667, 0.2613], ["H", 0.3333, 0.5, 0.2613], ["H", 0.5, 0.8333, 0.2613], ["H", 0.6667, 0.6667, 0.2613], ["H", 0.6667, 0.1667, 0.2613], ["H", 0.8333, 0.5, 0.2613], ["H", 0.0, 0.8333, 0.2613], ["H", 1.0, 0.3333, 0.2613], ["Sc", 0.5903, 0.349, 0.7528], ["Sc", 0.8132, 0.2663, 0.7331], ["Be", 0.3839, 0.3604, 0.725], ["O", 0.4666, 0.9806, 0.9627], ["Sc", 0.3467, 0.7709, 0.766], ["O", 0.2185, 0.6749, 0.7284], ["O", 0.5029, 0.6805, 0.6922], ["O", 0.0683, 0.6136, 0.8617], ["O", 0.6262, 0.0516, 0.698], ["O", 0.3231, 0.6673, 0.9571], ["N", 0.0237, 0.0333, 0.9566], ["Sc", 0.5164, 0.8589, 0.6751], ["O", 0.4993, 0.4834, 0.7457], ["Be", 0.9781, 0.7223, 0.9448], ["Be", 0.7929, 0.0193, 0.8306], ["Be", 0.3665, 0.9226, 0.8221], ["Sc", 0.7184, 0.6818, 0.8037], ["O", 0.8573, 0.1817, 0.9649], ["O", 0.5145, 0.5066, 0.648], ["O", 0.3933, 0.2474, 0.7839], ["Sc", 0.2714, 0.7222, 0.8767], ["N", 0.7841, 0.4575, 0.7302], ["Sc", 0.0065, 0.1858, 0.7733], ["N", 0.725, 0.7958, 0.7692], ["Sc", 0.7489, 0.2189, 0.8128], ["O", 0.5119, 0.2028, 0.8973], ["O", 0.2301, 0.304, 0.7438], ["N", 0.6893, 0.8727, 0.6509], ["Sc", 0.5715, 0.0344, 0.8827], ["O", 0.2201, 0.9035, 0.8158], ["O", 0.0297, 0.4817, 0.9589], ["O", 0.3458, 0.6379, 0.8464], ["O", 0.3705, 0.1654, 0.8385], ["O", 0.0823, 0.0429, 0.7735], ["Be", 0.9137, 0.8831, 0.8332], ["Sc", 0.6803, 0.6919, 0.6694], ["Sc", 0.6878, 0.9653, 0.7693], ["N", 0.3087, 0.1342, 0.6518], ["O", 0.838, 0.8521, 0.897], ["Sc", 0.5329, 0.3503, 0.8228], ["N", 0.8435, 0.67, 0.6519], ["Sc", 0.1866, 0.682, 0.6775], ["Sc", 0.8554, 0.3098, 0.9342], ["O", 0.8633, 0.3122, 0.6902], ["O", 0.8548, 0.157, 0.6452], ["N", 0.6635, 0.3357, 0.6544], ["O", 0.4036, 0.9067, 0.8536], ["O", 0.6201, 0.4997, 0.923], ["Sc", 0.0191, 0.3411, 0.6641], ["N", 0.928, 0.7465, 0.818], ["N", 0.9967, 0.3787, 0.7586], ["O", 0.6932, 0.357, 0.8445], ["Sc", 0.4961, 0.8485, 0.9352], ["Be", 0.0187, 0.5391, 0.8925], ["Sc", 0.0309, 0.0852, 0.8874], ["O", 0.3567, 0.8879, 0.9089], ["N", 0.7777, 0.7296, 0.7105], ["O", 0.0212, 0.6831, 0.695], ["O", 0.0975, 0.9579, 0.7166], ["Sc", 0.143, 0.8075, 0.731], ["O", 0.8645, 0.4307, 0.9004], ["O", 0.6599, 0.0983, 0.9221], ["N", 0.0365, 0.0466, 0.8414], ["N", 0.742, 0.8487, 0.8381], ["Sc", 0.0064, 0.8424, 0.6727], ["Sc", 0.2007, 0.0689, 0.8119], ["N", 0.3259, 0.9601, 0.7545], ["O", 0.1949, 0.0837, 0.9094], ["O", 0.1976, 0.2791, 0.8692], ["Sc", 0.8883, 0.56, 0.8407], ["Sc", 0.5313, 0.8277, 0.8391], ["Sc", 0.1145, 0.483, 0.8007], ["Sc", 0.6697, 0.4211, 0.8871], ["O", 0.1706, 0.4839, 0.6895], ["O", 0.321, 0.1364, 0.9578], ["Sc", 0.845, 0.4992, 0.6763], ["Sc", 0.212, 0.914, 0.9269], ["Sc", 0.9075, 0.89, 0.7435], ["O", 0.1588, 0.5854, 0.9096], ["O", 0.3312, 0.8971, 0.6909], ["N", 0.0026, 0.0151, 0.6509], ["N", 0.4388, 0.2256, 0.7195], ["Be", 0.4778, 0.0349, 0.7755], ["O", 0.1785, 0.3094, 0.6469], ["O", 0.0111, 0.5072, 0.6483], ["N", 0.6934, 0.3372, 0.9572], ["O", 0.487, 0.4089, 0.8654], ["O", 0.8057, 0.6183, 0.8738], ["N", 0.661, 0.833, 0.9556], ["O", 0.9132, 0.4234, 0.8116], ["Be", 0.8349, 0.63, 0.7265], ["O", 0.0202, 0.7693, 0.9119], ["O", 0.4869, 0.0046, 0.6468], ["Be", 0.1719, 0.5816, 0.9428], ["Sc", 0.4683, 0.051, 0.721], ["O", 0.1764, 0.8406, 0.648], ["Be", 0.7152, 0.842, 0.8753], ["O", 0.7031, 0.4774, 0.7902], ["Be", 0.7156, 0.4885, 0.9467], ["O", 0.3422, 0.6881, 0.649], ["Sc", 0.4662, 0.3015, 0.674], ["N", 0.8232, 0.6509, 0.9578], ["Be", 0.902, 0.7493, 0.891], ["Be", 0.0836, 0.7725, 0.8068], ["O", 0.6993, 0.0733, 0.8476], ["Sc", 0.3457, 0.4603, 0.8471], ["O", 0.1127, 0.665, 0.7892], ["Be", 0.1773, 0.11, 0.944], ["O", 0.2923, 0.5624, 0.7724], ["Sc", 0.1765, 0.4757, 0.7344], ["N", 0.6289, 0.1668, 0.7621], ["N", 0.1823, 0.3348, 0.8128], ["O", 0.5201, 0.8322, 0.7425], ["Sc", 0.9013, 0.5313, 0.7715], ["O", 0.9333, 0.163, 0.9076], ["Sc", 0.7056, 0.7063, 0.9308], ["Sc", 0.8466, 0.0322, 0.9406], ["N", 0.8393, 0.1087, 0.8007], ["Sc", 0.5919, 0.6909, 0.734], ["Sc", 0.351, 0.5135, 0.6677], ["Sc", 0.5288, 0.1609, 0.94], ["Be", 0.1164, 0.2192, 0.8389], ["Sc", 0.249, 0.1114, 0.7449], ["N", 0.4808, 0.9198, 0.7988], ["O", 0.3652, 0.3879, 0.6938], ["Sc", 0.3506, 0.2119, 0.8783], ["Be", 0.3247, 0.9773, 0.6596], ["O", 0.9503, 0.7187, 0.7509], ["N", 0.5733, 0.8371, 0.8884], ["O", 0.8647, 0.0697, 0.7422], ["Sc", 0.3512, 0.4126, 0.7808], ["Sc", 0.6887, 0.1686, 0.6633], ["Be", 0.1639, 0.1497, 0.6533], ["O", 0.1229, 0.7938, 0.9613], ["O", 0.4964, 0.5167, 0.8138], ["Be", 0.8502, 0.0081, 0.6522]]}, "structure_after_r2scan": {"lattice_angstrom": [[9.567, 5.524, 0.0], [-9.567, 5.524, 0.0], [0.0, 0.0, 46.117]], "sites_fractional": [["Ga", 0.0003, 0.5078, 0.6078], ["Ga", 0.1665, 0.8372, 0.608], ["Ga", 0.0019, 0.0014, 0.6091], ["Ga", 0.1716, 0.3331, 0.6062], ["Ga", 0.3353, 0.6763, 0.6083], ["Ga", 0.3344, 0.1649, 0.6105], ["Ga", 0.506, 0.5049, 0.6077], ["Ga", 0.6689, 0.8413, 0.61], ["Ga", 0.4995, 0.0033, 0.6068], ["Ga", 0.6667, 0.3422, 0.6127], ["Ga", 0.8353, 0.6709, 0.6119], ["Ga", 0.8383, 0.1692, 0.6045], ["N", 0.1677, 0.671, 0.5944], ["N", 0.3334, 0.0017, 0.5937], ["N", 0.1696, 0.1668, 0.5938], ["N", 0.3363, 0.5067, 0.5954], ["N", 0.5023, 0.8378, 0.5942], ["N", 0.5, 0.3343, 0.5954], ["N", 0.6703, 0.6738, 0.5952], ["N", 0.8364, 0.002, 0.5932], ["N", 0.6699, 0.1738, 0.5957], ["N", 0.8321, 0.5031, 0.5954], ["N", 0.0, 0.8349, 0.5947], ["N", 0.0057, 0.3409, 0.5946], ["Ga", 0.167, 0.6676, 0.5521], ["Ga", 0.3328, 0.0005, 0.5519], ["Ga", 0.1671, 0.1655, 0.552], ["Ga", 0.3345, 0.5015, 0.5524], ["Ga", 0.501, 0.8339, 0.5521], ["Ga", 0.4999, 0.3327, 0.5529], ["Ga", 0.6683, 0.6684, 0.5529], ["Ga", 0.8337, 0.9989, 0.5516], ["Ga", 0.6665, 0.1686, 0.5526], ["Ga", 0.832, 0.5004, 0.553], ["Ga", 0.9992, 0.833, 0.5526], ["Ga", 0.0013, 0.3352, 0.5518], ["N", 0.0, 0.5, 0.5382], ["N", 0.1667, 0.8333, 0.5382], ["N", 0.0, 0.0, 0.5382], ["N", 0.1667, 0.3333, 0.5382], ["N", 0.3333, 0.6667, 0.5382], ["N", 0.3333, 0.1667, 0.5382], ["N", 0.5, 0.5, 0.5382], ["N", 0.6667, 0.8333, 0.5382], ["N", 0.5, 0.0, 0.5382], ["N", 0.6667, 0.3333, 0.5382], ["N", 0.8333, 0.6667, 0.5382], ["N", 0.8333, 0.1667, 0.5382], ["Ga", 0.0, 0.5, 0.4958], ["Ga", 0.1667, 0.8333, 0.4958], ["Ga", 0.0, 0.0, 0.4958], ["Ga", 0.1667, 0.3333, 0.4958], ["Ga", 0.3333, 0.6667, 0.4958], ["Ga", 0.3333, 0.1667, 0.4958], ["Ga", 0.5, 0.5, 0.4958], ["Ga", 0.6667, 0.8333, 0.4958], ["Ga", 0.5, 0.0, 0.4958], ["Ga", 0.6667, 0.3333, 0.4958], ["Ga", 0.8333, 0.6667, 0.4958], ["Ga", 0.8333, 0.1667, 0.4958], ["N", 0.1667, 0.6667, 0.4819], ["N", 0.3333, 1.0, 0.4819], ["N", 0.1667, 0.1667, 0.4819], ["N", 0.3333, 0.5, 0.4819], ["N", 0.5, 0.8333, 0.4819], ["N", 0.5, 0.3333, 0.4819], ["N", 0.6667, 0.6667, 0.4819], ["N", 0.8333, 1.0, 0.4819], ["N", 0.6667, 0.1667, 0.4819], ["N", 0.8333, 0.5, 0.4819], ["N", 0.0, 0.8333, 0.4819], ["N", 1.0, 0.3333, 0.4819], ["Ga", 0.1667, 0.6667, 0.4395], ["Ga", 0.3333, 1.0, 0.4395], ["Ga", 0.1667, 0.1667, 0.4395], ["Ga", 0.3333, 0.5, 0.4395], ["Ga", 0.5, 0.8333, 0.4395], ["Ga", 0.5, 0.3333, 0.4395], ["Ga", 0.6667, 0.6667, 0.4395], ["Ga", 0.8333, 1.0, 0.4395], ["Ga", 0.6667, 0.1667, 0.4395], ["Ga", 0.8333, 0.5, 0.4395], ["Ga", 0.0, 0.8333, 0.4395], ["Ga", 1.0, 0.3333, 0.4395], ["N", 0.0, 0.5, 0.4256], ["N", 0.1667, 0.8333, 0.4256], ["N", 0.0, 0.0, 0.4256], ["N", 0.1667, 0.3333, 0.4256], ["N", 0.3333, 0.6667, 0.4256], ["N", 0.3333, 0.1667, 0.4256], ["N", 0.5, 0.5, 0.4256], ["N", 0.6667, 0.8333, 0.4256], ["N", 0.5, 0.0, 0.4256], ["N", 0.6667, 0.3333, 0.4256], ["N", 0.8333, 0.6667, 0.4256], ["N", 0.8333, 0.1667, 0.4256], ["Ga", 0.0, 0.5, 0.3831], ["Ga", 0.1667, 0.8333, 0.3831], ["Ga", 0.0, 0.0, 0.3831], ["Ga", 0.1667, 0.3333, 0.3831], ["Ga", 0.3333, 0.6667, 0.3831], ["Ga", 0.3333, 0.1667, 0.3831], ["Ga", 0.5, 0.5, 0.3831], ["Ga", 0.6667, 0.8333, 0.3831], ["Ga", 0.5, 0.0, 0.3831], ["Ga", 0.6667, 0.3333, 0.3831], ["Ga", 0.8333, 0.6667, 0.3831], ["Ga", 0.8333, 0.1667, 0.3831], ["N", 0.1667, 0.6667, 0.3693], ["N", 0.3333, 1.0, 0.3693], ["N", 0.1667, 0.1667, 0.3693], ["N", 0.3333, 0.5, 0.3693], ["N", 0.5, 0.8333, 0.3693], ["N", 0.5, 0.3333, 0.3693], ["N", 0.6667, 0.6667, 0.3693], ["N", 0.8333, 1.0, 0.3693], ["N", 0.6667, 0.1667, 0.3693], ["N", 0.8333, 0.5, 0.3693], ["N", 0.0, 0.8333, 0.3693], ["N", 1.0, 0.3333, 0.3693], ["H", 0.3333, 1.0, 0.3471], ["H", 0.1667, 0.1667, 0.3471], ["H", 0.3333, 0.5, 0.3471], ["H", 0.5, 0.8333, 0.3471], ["H", 0.6667, 0.6667, 0.3471], ["H", 0.6667, 0.1667, 0.3471], ["H", 0.8333, 0.5, 0.3471], ["H", 0.0, 0.8333, 0.3471], ["H", 1.0, 0.3333, 0.3471], ["Ga", 0.0018, 0.4962, 0.9979], ["Ga", 0.1584, 0.8264, 0.0003], ["Ga", 0.9985, 0.9992, 0.9966], ["Ga", 0.1605, 0.3268, 0.0062], ["Ga", 0.3308, 0.6692, 0.9967], ["Ga", 0.3285, 0.1572, 0.9984], ["Ga", 0.4996, 0.4959, 0.0064], ["Ga", 0.6632, 0.8307, 0.9962], ["Ga", 0.4941, 0.9941, 0.0013], ["Ga", 0.6758, 0.3316, 0.9976], ["Ga", 0.8333, 0.6643, 0.9979], ["Ga", 0.8292, 0.1609, 0.0031], ["N", 0.1656, 0.6627, 0.0135], ["N", 0.3257, 0.9941, 0.0144], ["N", 0.1684, 0.1647, 0.014], ["N", 0.3308, 0.4986, 0.0122], ["N", 0.4973, 0.8274, 0.0133], ["N", 0.4991, 0.3269, 0.0122], ["N", 0.6649, 0.6645, 0.0133], ["N", 0.8303, 0.9927, 0.0138], ["N", 0.6616, 0.1624, 0.0148], ["N", 0.8374, 0.4991, 0.0134], ["N", 0.9952, 0.8327, 0.0137], ["N", 0.9981, 0.3312, 0.0154], ["Ga", 0.1663, 0.6662, 0.0556], ["Ga", 0.3319, 0.9986, 0.0562], ["Ga", 0.1665, 0.164, 0.0565], ["Ga", 0.3329, 0.5018, 0.0569], ["Ga", 0.5004, 0.8326, 0.0555], ["Ga", 0.5002, 0.3301, 0.056], ["Ga", 0.6694, 0.6695, 0.0561], ["Ga", 0.8331, 0.9978, 0.0556], ["Ga", 0.6655, 0.1663, 0.0565], ["Ga", 0.8344, 0.5004, 0.0554], ["Ga", 0.9992, 0.8335, 0.0555], ["Ga", 0.9983, 0.334, 0.0573], ["N", 0.0, 0.5, 0.0702], ["N", 0.1667, 0.8333, 0.0702], ["N", 0.0, 0.0, 0.0702], ["N", 0.1667, 0.3333, 0.0702], ["N", 0.3333, 0.6667, 0.0702], ["N", 0.3333, 0.1667, 0.0702], ["N", 0.5, 0.5, 0.0702], ["N", 0.6667, 0.8333, 0.0702], ["N", 0.5, 0.0, 0.0702], ["N", 0.6667, 0.3333, 0.0702], ["N", 0.8333, 0.6667, 0.0702], ["N", 0.8333, 0.1667, 0.0702], ["Ga", 0.0, 0.5, 0.1126], ["Ga", 0.1667, 0.8333, 0.1126], ["Ga", 0.0, 0.0, 0.1126], ["Ga", 0.1667, 0.3333, 0.1126], ["Ga", 0.3333, 0.6667, 0.1126], ["Ga", 0.3333, 0.1667, 0.1126], ["Ga", 0.5, 0.5, 0.1126], ["Ga", 0.6667, 0.8333, 0.1126], ["Ga", 0.5, 0.0, 0.1126], ["Ga", 0.6667, 0.3333, 0.1126], ["Ga", 0.8333, 0.6667, 0.1126], ["Ga", 0.8333, 0.1667, 0.1126], ["N", 0.1667, 0.6667, 0.1265], ["N", 0.3333, 1.0, 0.1265], ["N", 0.1667, 0.1667, 0.1265], ["N", 0.3333, 0.5, 0.1265], ["N", 0.5, 0.8333, 0.1265], ["N", 0.5, 0.3333, 0.1265], ["N", 0.6667, 0.6667, 0.1265], ["N", 0.8333, 1.0, 0.1265], ["N", 0.6667, 0.1667, 0.1265], ["N", 0.8333, 0.5, 0.1265], ["N", 0.0, 0.8333, 0.1265], ["N", 1.0, 0.3333, 0.1265], ["Ga", 0.1667, 0.6667, 0.169], ["Ga", 0.3333, 1.0, 0.169], ["Ga", 0.1667, 0.1667, 0.169], ["Ga", 0.3333, 0.5, 0.169], ["Ga", 0.5, 0.8333, 0.169], ["Ga", 0.5, 0.3333, 0.169], ["Ga", 0.6667, 0.6667, 0.169], ["Ga", 0.8333, 1.0, 0.169], ["Ga", 0.6667, 0.1667, 0.169], ["Ga", 0.8333, 0.5, 0.169], ["Ga", 0.0, 0.8333, 0.169], ["Ga", 1.0, 0.3333, 0.169], ["N", 0.0, 0.5, 0.1828], ["N", 0.1667, 0.8333, 0.1828], ["N", 0.0, 0.0, 0.1828], ["N", 0.1667, 0.3333, 0.1828], ["N", 0.3333, 0.6667, 0.1828], ["N", 0.3333, 0.1667, 0.1828], ["N", 0.5, 0.5, 0.1828], ["N", 0.6667, 0.8333, 0.1828], ["N", 0.5, 0.0, 0.1828], ["N", 0.6667, 0.3333, 0.1828], ["N", 0.8333, 0.6667, 0.1828], ["N", 0.8333, 0.1667, 0.1828], ["Ga", 0.0, 0.5, 0.2253], ["Ga", 0.1667, 0.8333, 0.2253], ["Ga", 0.0, 0.0, 0.2253], ["Ga", 0.1667, 0.3333, 0.2253], ["Ga", 0.3333, 0.6667, 0.2253], ["Ga", 0.3333, 0.1667, 0.2253], ["Ga", 0.5, 0.5, 0.2253], ["Ga", 0.6667, 0.8333, 0.2253], ["Ga", 0.5, 0.0, 0.2253], ["Ga", 0.6667, 0.3333, 0.2253], ["Ga", 0.8333, 0.6667, 0.2253], ["Ga", 0.8333, 0.1667, 0.2253], ["N", 0.1667, 0.6667, 0.2391], ["N", 0.3333, 1.0, 0.2391], ["N", 0.1667, 0.1667, 0.2391], ["N", 0.3333, 0.5, 0.2391], ["N", 0.5, 0.8333, 0.2391], ["N", 0.5, 0.3333, 0.2391], ["N", 0.6667, 0.6667, 0.2391], ["N", 0.8333, 1.0, 0.2391], ["N", 0.6667, 0.1667, 0.2391], ["N", 0.8333, 0.5, 0.2391], ["N", 0.0, 0.8333, 0.2391], ["N", 1.0, 0.3333, 0.2391], ["H", 0.3333, 1.0, 0.2613], ["H", 0.1667, 0.1667, 0.2613], ["H", 0.3333, 0.5, 0.2613], ["H", 0.5, 0.8333, 0.2613], ["H", 0.6667, 0.6667, 0.2613], ["H", 0.6667, 0.1667, 0.2613], ["H", 0.8333, 0.5, 0.2613], ["H", 0.0, 0.8333, 0.2613], ["H", 1.0, 0.3333, 0.2613], ["Sc", 0.5842, 0.3534, 0.7522], ["Sc", 0.8054, 0.2514, 0.7335], ["Be", 0.3769, 0.3643, 0.725], ["O", 0.4619, 0.9818, 0.9625], ["Sc", 0.3378, 0.7755, 0.7657], ["O", 0.2101, 0.6796, 0.7284], ["O", 0.4984, 0.6865, 0.6922], ["O", 0.0591, 0.6199, 0.8622], ["O", 0.6261, 0.0607, 0.6991], ["O", 0.3196, 0.6682, 0.9566], ["N", 0.0212, 0.0357, 0.9569], ["Sc", 0.5145, 0.8663, 0.676], ["O", 0.4927, 0.4879, 0.7457], ["Be", 0.9757, 0.7291, 0.9443], ["Be", 0.7796, 0.0249, 0.831], ["Be", 0.3558, 0.925, 0.8218], ["Sc", 0.7095, 0.6872, 0.8037], ["O", 0.8431, 0.173, 0.9645], ["O", 0.512, 0.5118, 0.648], ["O", 0.3817, 0.25, 0.7842], ["Sc", 0.2613, 0.7264, 0.8766], ["N", 0.7745, 0.4669, 0.7291], ["Sc", 0.9976, 0.1901, 0.7752], ["N", 0.7153, 0.8026, 0.7695], ["Sc", 0.7405, 0.2274, 0.8135], ["O", 0.5069, 0.2057, 0.897], ["O", 0.2248, 0.3102, 0.7431], ["N", 0.6878, 0.8788, 0.6511], ["Sc", 0.5579, 0.0389, 0.8821], ["O", 0.2113, 0.9094, 0.8153], ["O", 0.0295, 0.4757, 0.959], ["O", 0.3347, 0.6407, 0.8466], ["O", 0.3643, 0.1712, 0.8389], ["O", 0.0724, 0.048, 0.7734], ["Be", 0.9067, 0.8912, 0.8329], ["Sc", 0.6768, 0.6976, 0.6699], ["Sc", 0.6726, 0.9694, 0.7706], ["N", 0.3074, 0.1383, 0.6519], ["O", 0.8345, 0.8649, 0.8974], ["Sc", 0.5245, 0.3562, 0.8227], ["N", 0.8402, 0.6747, 0.6527], ["Sc", 0.1861, 0.6894, 0.6789], ["Sc", 0.8576, 0.3067, 0.9329], ["O", 0.8616, 0.3174, 0.6912], ["O", 0.8542, 0.1626, 0.6455], ["N", 0.6624, 0.3408, 0.6546], ["O", 0.3913, 0.9085, 0.8533], ["O", 0.61, 0.4947, 0.9242], ["Sc", 0.0173, 0.3472, 0.6651], ["N", 0.9188, 0.7521, 0.8183], ["N", 0.9893, 0.3819, 0.7593], ["O", 0.6866, 0.366, 0.8447], ["Sc", 0.4944, 0.8527, 0.9339], ["Be", 0.0105, 0.542, 0.8925], ["Sc", 0.0282, 0.0977, 0.887], ["O", 0.3496, 0.8924, 0.9089], ["N", 0.7702, 0.7392, 0.711], ["O", 0.0187, 0.6895, 0.6955], ["O", 0.0892, 0.9598, 0.7168], ["Sc", 0.1285, 0.8071, 0.7329], ["O", 0.857, 0.4322, 0.9006], ["O", 0.6506, 0.095, 0.9215], ["N", 0.0317, 0.0532, 0.8415], ["N", 0.734, 0.8566, 0.8384], ["Sc", 0.0054, 0.8491, 0.6732], ["Sc", 0.1963, 0.0779, 0.8116], ["N", 0.3161, 0.9637, 0.7546], ["O", 0.1896, 0.0924, 0.9094], ["O", 0.191, 0.2857, 0.8692], ["Sc", 0.8809, 0.5686, 0.8411], ["Sc", 0.5213, 0.8303, 0.8396], ["Sc", 0.1045, 0.488, 0.8001], ["Sc", 0.6634, 0.4247, 0.887], ["O", 0.1698, 0.4901, 0.69], ["O", 0.3148, 0.1343, 0.9575], ["Sc", 0.8416, 0.5033, 0.6785], ["Sc", 0.2097, 0.9221, 0.9278], ["Sc", 0.8977, 0.8967, 0.7439], ["O", 0.1495, 0.5878, 0.9097], ["O", 0.3339, 0.9023, 0.6906], ["N", 0.0015, 0.0207, 0.6509], ["N", 0.4305, 0.2283, 0.7196], ["Be", 0.4672, 0.0397, 0.7759], ["O", 0.1768, 0.3146, 0.6471], ["O", 0.008, 0.5101, 0.6488], ["N", 0.6925, 0.3374, 0.9571], ["O", 0.4809, 0.4149, 0.8656], ["O", 0.799, 0.627, 0.8756], ["N", 0.657, 0.8295, 0.955], ["O", 0.9055, 0.4318, 0.8116], ["Be", 0.8212, 0.6369, 0.7273], ["O", 0.0167, 0.7821, 0.912], ["O", 0.4877, 0.0112, 0.647], ["Be", 0.1682, 0.5821, 0.9426], ["Sc", 0.4626, 0.0542, 0.7217], ["O", 0.1749, 0.8461, 0.6485], ["Be", 0.7085, 0.85, 0.8754], ["O", 0.693, 0.4789, 0.7899], ["Be", 0.7119, 0.4871, 0.9468], ["O", 0.3399, 0.6937, 0.6491], ["Sc", 0.4643, 0.3067, 0.6743], ["N", 0.8202, 0.6504, 0.9573], ["Be", 0.9, 0.7635, 0.8909], ["Be", 0.0742, 0.7793, 0.8061], ["O", 0.6863, 0.0788, 0.8477], ["Sc", 0.3374, 0.4648, 0.8468], ["O", 0.1033, 0.6725, 0.788], ["Be", 0.173, 0.1149, 0.9437], ["O", 0.2841, 0.5668, 0.7722], ["Sc", 0.1685, 0.4785, 0.7347], ["N", 0.6195, 0.1677, 0.762], ["N", 0.1733, 0.3378, 0.8124], ["O", 0.5112, 0.8397, 0.742], ["Sc", 0.8897, 0.5333, 0.7711], ["O", 0.9306, 0.1743, 0.909], ["Sc", 0.701, 0.7027, 0.9297], ["Sc", 0.8426, 0.028, 0.9401], ["N", 0.8282, 0.1153, 0.8015], ["Sc", 0.5822, 0.6961, 0.7341], ["Sc", 0.3487, 0.5193, 0.6679], ["Sc", 0.5276, 0.1631, 0.9396], ["Be", 0.1094, 0.2244, 0.8389], ["Sc", 0.2399, 0.1149, 0.7446], ["N", 0.4725, 0.9243, 0.7988], ["O", 0.3644, 0.3943, 0.6938], ["Sc", 0.3457, 0.2189, 0.8784], ["Be", 0.3249, 0.9822, 0.6597], ["O", 0.9354, 0.7235, 0.7518], ["N", 0.5639, 0.8405, 0.8881], ["O", 0.8518, 0.0816, 0.743], ["Sc", 0.3437, 0.4175, 0.7804], ["Sc", 0.6889, 0.1746, 0.6639], ["Be", 0.1633, 0.1551, 0.6533], ["O", 0.1189, 0.7935, 0.9612], ["O", 0.4879, 0.5222, 0.8137], ["Be", 0.8492, 0.0135, 0.6519]]}, "definitions": "The barrier for holes is the channel's valence edge less the insulator's, and that for electrons is the insulator's conduction edge less the channel's. By our own rule, the glass's valence edge passes over one filled level for every 20 anions, which in oxides usually puts it 0.2 to 0.7 eV under the highest, and with nitrogen can put it further. Its conduction edge passes over up to as many empty levels that are spread over fewer than ten atoms.", "run_times": ["r²SCAN and HSE06 on the channel's crystal (4 atoms): 11 s on 16 vCPUs (Intel Xeon).", "melt, quench and vibrations of the glass with PET-MAD, 6 runs (124 atoms): 1,016 to 3,190 s each on 4 vCPUs (AMD EPYC, Intel Xeon).", "r²SCAN relaxation of the glass in the DFT code, 6 runs (124 atoms): 239 to 608 s each on 16 vCPUs (Intel Xeon).", "levels of the glass in the DFT code, once with HSE06 and twice with dielectric-dependent PBE0, 6 runs (124 atoms): 340 to 691 s each on 16 vCPUs (Intel Xeon).", "melt and quench of the insulator on the channel with PET-MAD, 10 runs (304 atoms): 1,452 to 1,900 s each on 16 vCPUs (AMD EPYC).", "r²SCAN relaxation of the stack in the DFT code, 10 runs (394 atoms): 352 to 1,134 s each on 16 vCPUs (Intel Xeon)."]}